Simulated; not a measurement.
{"formula": "Ba2Sr3InAl5", "space_group": "P-6m2", "property": "surface energy and work function", "of": {"face": "(1 0 -1 1)", "terminations": ["Ba (out of BaAl), with half a plane of Sr at 0.63 Å and InAl3 at 2.15 Å beneath it as cut", "half a plane of Sr, with Al (out of BaAl) at 0.72 Å and Al at 1.48 Å beneath it as cut"]}, "method": {"name": "r²SCAN on a slab", "program": "dft", "known_error": "In our r²SCAN tests, work functions were 0.2 eV too low on average and up to 0.7 (37 faces of 16 crystals), and five elements' mean surface energies within 21% of measurement; compounds' are untested."}, "notes": ["The surface stress is rough: in our test on one face of a metal, it went from 0.8 to 1.9 N/m with the mesh and the thickness.", "The cut isn't flat, but goes round some atoms.", "The slab's two sides differ, so its energy and stress are their means, and any pair of numbers is in the order of the terminations.", "The slab is bare and stoichiometric. A learned potential (PET-OMat) chose its cut and starting positions, from which r²SCAN relaxed it, with its middle held. A reconstruction may have been missed, and no other thickness was tried."], "structure": {"cell": {"a": 5.942, "c": 11.029}, "sites": [["Ba", "2g", 0, 0, 0.1979], ["Sr", "1c", "1/3", "2/3", 0], ["Sr", "2i", "2/3", "1/3", 0.3305], ["In", "1e", "2/3", "1/3", 0], ["Al", "2h", "1/3", "2/3", 0.3151], ["Al", "3k", 0.1593, 0.8407, 0.5]], "relaxed_in": "r²SCAN", "starting_structure": "a calculated one from the Open Quantum Materials Database", "slab": {"atoms": 33, "thickness_A": 14.0, "surface_cell": {"a": 5.94, "b": 12.53, "gamma": 76.3}}}, "values": {"mean_surface_energy_J_per_m2": 0.69, "work_function_eV": [2.14, 2.48], "mean_tensile_surface_stress_averaged_over_directions_N_per_m": 0.7, "outer_atoms_move_out_from_slab_middle_A": [{"Ba": -0.11}, {"Sr": -0.07}]}, "ground_state": {"method": "r²SCAN", "program": "dft", "energy_above_hull_meV_per_atom": 0, "magnetic_order": "none"}, "notes_on_the_results": {"notes": ["The cut breaks 9.7 Ba–Sr (3.73 to 4.07 Å), 9.7 Sr–Al (3.43 to 3.51 Å), 5.5 Ba–Al (3.67 to 3.71 Å), 4.1 Ba–In (4.07 Å), 2.8 Al–Al (2.84 Å), 2.8 Sr–In (3.43 to 3.65 Å) and 1.4 Ba–Ba (4.37 Å) bonds per nm², for the two new faces together.", "Another cut of this face gives 0.7 J/m², as the mean of its two sides."]}, "run_times": {"this_property": ["The learned potential PET-OMat, first guess at the structure, which DFT may not use (11 atoms): 9 s on 4 vCPUs (AMD EPYC).", "The learned potential PET-OMat, screening and relaxations of candidate slabs, 3 runs (at most 112 atoms): from 69 s (1 face) to 3.5 min (12 faces) on 16 vCPUs, summing to 5.9 min.", "r²SCAN relaxation in a fixed cell, 7 runs (cell with vacuum): from 17 s (11 atoms, 49 k-points, 4 steps) to 3.3 min (33 atoms, 21 k-points, 5 steps) on 16 vCPUs, summing to 9.7 min.", "r²SCAN single point, 2 runs (11 atoms): 36 s (100 k-points, cell with vacuum) and 48 s (600 k-points) on 4 vCPUs (Intel Xeon).", "r²SCAN single point, 10 runs: from 45 s (22 atoms, 50 k-points, cell with vacuum) to 2.3 min (33 atoms, 50 k-points, cell with vacuum) on 16 vCPUs (Intel Xeon), summing to 14 min.", "Together these used 8.0 vCPU-hours.", "These runs were for 7 cuts of its faces together."]}}